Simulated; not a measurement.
{"formula": "SrAl2O4", "space_group": "P2_1", "property": "lattice thermal conductivity", "of": {"temperature_K": 600}, "method": {"name": "the phonons' Boltzmann equation with three-phonon, four-phonon and isotope scattering, and wave-like tunnelling between branches, on forces from r²SCAN", "program": "The DFT code, phono3py 4.13 and FourPhonon 1.3, with our own scripts for the force constants", "known_error": "In our test of r²SCAN near 300 K on 7 crystals with such strongly damped phonons, it was typically a factor of 1.4 from the measured value, and mostly too low."}, "notes": ["The conductivity is a mean over directions, for the perfect lattice as it is at 0 K, whether or not that survives to this temperature.", "The force constants were fitted to the forces in 142 randomly displaced supercells, with Born charges found by perturbation theory with r²SCAN.", "The strongest bonds set the cubic forces' share, which says little of a loosely held atom.", "The carriers' medians are weighted by the heat that each mode carries, and that of the free path needn't be the product of the other two. These medians follow whichever modes still carry the heat, so more scattering can raise them.", "Branches are counted from the lowest at each wavevector.", "The phonons' mesh has 225 wavevectors, and a listed mode's share of the heat is that of all its equivalent wavevectors together. The modes nearest Γ also stand for the longer waves that the mesh misses, so their shares, and those of the lowest frequencies, depend on the mesh. The four-phonon rates are sampled at random, so the lifetime and share of a mode that is scattered mostly that way can be far off.", "Tunnelling between branches is in the conductivity, and is left out of the shares of the heat and of the medians. Tunnelling isn't calculated again for any figure in grains, with one isotope or without four-phonon scattering.", "The grains' walls are taken to scatter every phonon.", "Wavevectors q are in the reciprocal axes of the conventional cell.", "The remaining notes are on the crystal's structure and ground state.", "The gap in r²SCAN is typically 20 to 30% too narrow, by our tests."], "caution": "Some of these results are doubtful; see the notes after them.", "structure": {"cell": {"a": 5.164, "b": 8.808, "c": 8.445, "beta": 93.5}, "sites": [["Sr", "2a", 0.199, 0, 0.0303], ["Sr", "2a", 0.2516, 0.9929, 0.4898], ["Al", "2a", 0.2, 0.323, 0.32], ["Al", "2a", 0.2222, 0.3247, 0.7082], ["Al", "2a", 0.2713, 0.6547, 0.2], ["Al", "2a", 0.2883, 0.662, 0.8099], ["O", "2a", 0.0623, 0.1985, 0.8287], ["O", "2a", 0.0979, 0.8276, 0.7941], ["O", "2a", 0.1016, 0.5093, 0.7322], ["O", "2a", 0.1181, 0.275, 0.5131], ["O", "2a", 0.3439, 0.5027, 0.3282], ["O", "2a", 0.3541, 0.6064, 0.0082], ["O", "2a", 0.4083, 0.1769, 0.2687], ["O", "2a", 0.4369, 0.8218, 0.2639]], "relaxed_in": "r²SCAN", "starting_structure": "a measured one from the Crystallography Open Database"}, "values": {"conductivity_W_per_m_K": 1.9, "conductivity_by_axis_W_per_m_K": {"a": 1.9, "b": 1.7, "c": 2.0}, "isotopically_pure_conductivity_W_per_m_K": 1.9, "conductivity_in_100_nm_grains_W_per_m_K": 1.7, "lattice_thermal_diffusivity_mm2_per_s": 0.69, "isochoric_heat_capacity_MJ_per_m3_K": 2.71, "heat_carriers": {"median_free_path_nm": 11, "median_speed_km_per_s": 3.0, "median_lifetime_ps": 3.2, "percent_of_heat_capacity_that_carries_half_the_heat": 0.4}, "frequency_below_which_heat_is_carried_cm-1": {"50%": 57, "90%": 424}, "percent_of_heat_by_frequency_cm-1": {"0 to 100": 67, "100 to 200": 7, "200 to 300": 7, "300 to 400": 8, "400 to 500": 2, "500 to 600": 4, "600 to 700": 2, "over 700": 3}, "percent_of_heat_by_branch": {"1": 21, "2": 26, "3": 16, "4": 2, "5": 1, "6": 1, "7 to 84": 33}, "modes_that_carry_the_most_heat": [{"branch": 3, "at": "q = (1/9, 0, 0)", "equivalent_wavevectors": 2, "frequency_cm-1": 49, "speed_km_per_s": 6.4, "lifetime_ps": 5.7, "percent_of_heat": 3.7}, {"branch": 1, "at": "q = (1/9, 0, 0)", "equivalent_wavevectors": 2, "frequency_cm-1": 24, "speed_km_per_s": 3.3, "lifetime_ps": 20, "percent_of_heat": 3.5}, {"branch": 2, "at": "q = (1/9, 0, 0)", "equivalent_wavevectors": 2, "frequency_cm-1": 29, "speed_km_per_s": 4.1, "lifetime_ps": 13, "percent_of_heat": 3.5}, {"branch": 3, "at": "q = (0, 1/5, 0)", "equivalent_wavevectors": 2, "frequency_cm-1": 49, "speed_km_per_s": 6.0, "lifetime_ps": 5.1, "percent_of_heat": 3.2}, {"branch": 2, "at": "q = (0, 0, 1/5)", "equivalent_wavevectors": 2, "frequency_cm-1": 32, "speed_km_per_s": 3.9, "lifetime_ps": 11, "percent_of_heat": 3.0}, {"branch": 2, "at": "q = (0, 1/5, 1/5)", "equivalent_wavevectors": 4, "frequency_cm-1": 41, "speed_km_per_s": 3.6, "lifetime_ps": 7.5, "percent_of_heat": 2.9}, {"branch": 1, "at": "q = (0, 1/5, 0)", "equivalent_wavevectors": 2, "frequency_cm-1": 26, "speed_km_per_s": 3.4, "lifetime_ps": 14, "percent_of_heat": 2.7}, {"branch": 3, "at": "q = (0, 0, 1/5)", "equivalent_wavevectors": 2, "frequency_cm-1": 47, "speed_km_per_s": 5.5, "lifetime_ps": 4.7, "percent_of_heat": 2.6}], "heat_capacity_weighted_anharmonic_linewidth_percent_of_frequency": 4.7, "cubic_forces_at_classical_thermal_displacements_percent_of_harmonic": 21, "four_phonon_percent_of_heat_carrying_phonons_scattering": 16, "tunnelling_percent_of_conductivity": 45}, "ground_state": {"method": "r²SCAN", "program": "dft", "energy_above_hull_meV_per_atom": 0, "magnetic_order": "none"}, "notes_on_the_results": {"notes": ["The conductivity would be 12% higher without four-phonon scattering, and unchanged in the relaxation-time approximation.", "Our own correction for the longest sound waves, which phono3py's mesh samples poorly, gives 10% of the conductivity.", "At 600 K its phonons are strongly damped. Heat then also shifts their frequencies, which is left out, and can change the value by a third or more.", "A separate calculation of its harmonic spectrum, by frozen waves, found no imaginary mode at its own wavevectors."]}, "run_times": {"this_property": ["Drawing of randomly displaced supercells: 4 s on 4 vCPUs (AMD EPYC).", "r²SCAN single point, 146 runs: from 6 s (84 atoms, 3 k-points) to 27 s (140 atoms, 6 k-points) on 16 vCPUs, summing to 31 min.", "r²SCAN DFPT permittivity and Born charges with their ground state (28 atoms, 24 k-points, further k-points of its own for the field's response): 24 s on 16 vCPUs (AMD EPYC).", "phono3py and FourPhonon, phonon Boltzmann transport with three-phonon scattering and randomly sampled four-phonon processes, after a fit of force constants to given forces (28 atoms, 225 three-phonon q-points): 19 min on 32 vCPUs (AMD EPYC).", "Together these used 18 vCPU-hours."]}}